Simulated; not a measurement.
{"formula": "ZnMoTeO6", "space_group": "P2_12_12", "property": "point defect", "of": {"defect": "Mo on Te's site"}, "method": {"name": "HSE06 supercell at one k-point, with the atoms held where r²SCAN+rVV10 left them after a search in PBEsol, and corrected for its size", "program": "VASP 6.6.1, with our DFT code for the band gap and the permittivities, and pydefect 0.10.1 for the correction", "known_error": "This sort of defect wasn't checked systematically, but donors' levels deeper than 0.1 eV were 0.3 eV from measured ones on average, and anion vacancies' 0.5 eV."}, "notes": ["Charges from +2 to −4 were calculated, in a supercell of 72 atoms whose images lie 10.3 Å apart. There, at one mean-value k-point, away from Γ, VASP relaxed 26 defect structures with PBEsol, and then, with r²SCAN+rVV10, the best at each charge that the defect held. A relaxation stops, often at its first step in the second functional, once it is predicted to gain under 4 meV more in the first or 8 meV in the second, and that gain is counted. One that runs out of steps may have up to 50 meV left. The size correction (after Kumagai and Oba) uses a static permittivity of 7 to 23 by axis.", "Where Mo has a partly filled d or f shell, its levels are less sure, since its structures and spins come from semilocal functionals, and a hybrid too can misplace such a shell.", "Each charge's spin was chosen at a k-point that splits degenerate levels, and in PBEsol unless another came close there, so a higher one may be the true one. Only the nearest neighbours are listed, so longer bonds may be left out.", "In such a compound of Mo, HSE06's gap may be too wide as well as too narrow, and the levels' depths err with it.", "The remaining notes are on the crystal's structure and ground state.", "In a wide-gap oxide of Ti, V, Nb, Ta, Mo or W, the gap in r²SCAN+rVV10 is typically 0 to 15% below the measured edge of absorption, by our tests."], "caution": "Some of these results are doubtful; see the notes after them.", "values": {"host_band_gap_eV": 4.13, "stable_charges": [2, 1, 0, -1], "transition_levels": [{"charges": "+2/+1", "above_valence_band_eV": 1.96, "below_conduction_band_eV": 2.17}, {"charges": "+1/0", "above_valence_band_eV": 2.53, "below_conduction_band_eV": 1.6}, {"charges": "0/-1", "above_valence_band_eV": 3.19, "below_conduction_band_eV": 0.94}]}, "structure": {"cell": {"a": 5.019, "b": 5.241, "c": 8.812}, "sites": [["Zn", "2a", 0, 0, 0.0237], ["Mo", "2b", 0, 0.5, 0.6892], ["Te", "2b", 0, 0.5, 0.2478], ["O", "4c", 0.1523, 0.2845, 0.5721], ["O", "4c", 0.2238, 0.6745, 0.1072], ["O", "4c", 0.2367, 0.1772, 0.2068]], "relaxed_in": "r²SCAN+rVV10", "starting_structure": "a measured one from the Crystallography Open Database"}, "ground_state": {"method": "r²SCAN+rVV10", "program": "our DFT code", "energy_above_hull_meV_per_atom": 13, "magnetic_order": "none"}, "notes_on_the_results": {"notes": ["VASP then ran HSE06 on five of the defect's structures and on the perfect cell, with the atoms held. Those are the states that were stable in r²SCAN or might become so, with any other spin that lay lowest in PBEsol but that neither of the two could hold, and the hybrid hasn't tested any other charge. The valence-band top is the perfect cell's highest level, moved by r²SCAN's step from its k-point to the true top, and the gap of 4.1 eV is HSE06's by our DFT code. These values leave out spin–orbit coupling, which narrows the ground state's gap by 0.03 eV.", "As the Fermi level rises through the gap, the defect's charge goes from +2 to +1, then 0, then −1. (+2/+1) lies 1.96 eV above the valence-band top and 2.17 eV below the conduction-band bottom. (+1/0) lies 2.53 eV above the valence-band top and 1.60 eV below the conduction-band bottom. (0/−1) lies 3.19 eV above the valence-band top and 0.94 eV below the conduction-band bottom.", "Counting from the valence-band top, the study from r²SCAN+rVV10's energies, in the same gap, has (+2/+1) at 2.10 eV; (+1/0) at 2.60 eV; (0/−1) at 3.17 eV.", "At a charge of +2, it has 4 O at 1.76 to 1.88 Å, where Te had 4 O at 1.91 to 2.10 Å, and lies 0.3 Å off the site. At a charge of +1, with one unpaired electron and 85% of the atoms' spin on one Mo, it has 4 O at 1.79 to 1.99 Å, where Te had 4 O at 1.91 to 2.10 Å. At a charge of 0, with two unpaired electrons and 89% of the atoms' spin on one Mo, it has 6 O at 1.90 to 2.23 Å, where Te had 4 O at 1.91 to 2.10 Å. At a charge of −1, with three unpaired electrons and 87% of the atoms' spin on one Mo, it has 6 O at 2.04 to 2.27 Å, where Te had 4 O at 1.91 to 2.10 Å.", "In HSE06 some of the charge is in a band at a charge of −2, so that state is left out.", "At a charge of +2, HSE06 leaves a force of 1.2 eV/Å, net of any in the perfect cell, on an atom, so that state might gain up to some tenths of an eV by relaxing."]}, "run_times": {"this_property": ["Our DFT code, r²SCAN single point, 2 runs (18 atoms): 11 s (48 k-points) and 30 s (150 k-points) on 4 vCPUs (Intel Xeon 6975P-C).", "Our DFT code, r²SCAN single point with band energies (18 atoms, 48 k-points, bands at 71 k-points): 10 s on 16 vCPUs (AMD EPYC).", "Our DFT code, r²SCAN single point with band energies, 3 runs (18 atoms): from 12 s (48 k-points, bands at 17 k-points) to 40 s (48 k-points, bands at 46 k-points) on 4 vCPUs (Intel Xeon), summing to 71 s.", "Our DFT code, HSE06 single point with band energies (18 atoms, 24 k-points, bands at 7 k-points): 1.7 min on 16 vCPUs (AMD EPYC).", "Our DFT code, r²SCAN DFPT Γ-point phonons, permittivity and Born charges with their ground state (18 atoms, 48 k-points, further k-points of its own for the field's response): 4.5 min on 4 vCPUs (Intel Xeon Platinum 8488C).", "pydefect, finite-size charge corrections, 31 runs: 2 to 3 s each on 4 vCPUs, summing to 67 s.", "Its runs, timed or not, include those on the perfect crystal, and the semilocal search for the defect's structures."]}}